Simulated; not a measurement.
{"formula": "TaPtGa", "space_group": "F-43m", "property": "point defect", "of": {"defect": "Al on Ga's site"}, "method": {"name": "r²SCAN supercell at one k-point, searched from several starting structures in PBEsol, corrected for its size, and set against HSE06's band edges", "program": "VASP 6.6.1, with our DFT code for the band edges and the permittivity, and pydefect 0.10.1 for the correction"}, "notes": ["An electron that might trap itself beside it wasn't sought. Only the nearest neighbours are listed, so longer bonds may be left out.", "The remaining notes are on the crystal's structure and ground state.", "In an intermetallic compound, boride, carbide or silicide of a transition metal, the gap in r²SCAN can be too wide as well as too narrow.", "With spin–orbit coupling a gap in r²SCAN is usually too narrow, so it needn't be nearer the real one than the gap without."], "values": {"host_band_gap_eV": 1.63, "stable_charges": [0], "transition_levels": [], "formation_energy_with_fermi_level_at_valence_band_top_eV": {"0": 0.07}, "formation_energy_with_fermi_level_in_mid_gap_eV": 0.07, "growth_for_these_energies": {"favours_the_defect": "most", "chemical_potentials_from_elements_at_0_K_eV": {"Al": -0.96, "Ga": -0.62}, "in_equilibrium_with": ["solid Pt₂Al₃ from the Materials Project", "solid Ta₃Pt (structure by analogy)"]}}, "structure": {"cell": {"a": 6.018}, "sites": [["Ta", "4a", 0, 0, 0], ["Pt", "4c", 0.25, 0.25, 0.25], ["Ga", "4b", 0.5, 0.5, 0.5]], "relaxed_in": "r²SCAN", "starting_structure": "a calculated one from the Open Quantum Materials Database"}, "ground_state": {"method": "r²SCAN", "program": "our DFT code", "energy_above_hull_meV_per_atom": 0, "magnetic_order": "none"}, "notes_on_the_results": {"notes": ["Charges from +2 to −2 were calculated, in a supercell of 48 atoms whose images lie 10.4 Å apart. There, at one mean-value k-point, away from Γ, VASP relaxed 14 defect structures with PBEsol, and then, with r²SCAN, the best at each charge that the defect held. A relaxation stops, often at its first step in the second functional, once it is predicted to gain under 4 meV more in the first or 8 meV in the second, and that gain is counted. One that runs out of steps may have up to 50 meV left. The size correction (after Kumagai and Oba) uses a static permittivity of 24.", "Aligned by the mean electrostatic potential, HSE06's valence-band top lies 0.21 eV below r²SCAN's, and its conduction-band bottom 0.16 eV above r²SCAN's, whose gap is 1.26 eV with the supercell's settings. These values leave out spin–orbit coupling, which narrows the ground state's gap by 0.16 eV. Unless it is said below, a deep level stays put while those edges move, so its depth changes by that edge's shift.", "The defect is neutral at every Fermi level, with no level in the gap.", "At a charge of 0, it has 4 Pt at 2.59 Å and 6 Ta at 3.02 Å, where Ga had 4 Pt at 2.61 Å and 6 Ta at 3.01 Å."], "on_the_method": {"known_error": "This sort of defect wasn't checked systematically, but donors' levels deeper than 0.1 eV were 0.4 eV from measured ones on average, and anion vacancies' 0.6 eV; formation energies were 0.5 eV off for Schottky and Frenkel pairs, nearly all in halides, and a like calculation of neutral oxygen vacancies was 0.8 eV off."}}, "run_times": {"this_property": ["Our DFT code, r²SCAN single point (3 atoms, 6×6×6 k-mesh): 5 s on 4 vCPUs (Intel Xeon).", "Our DFT code, HSE06 single point with band energies (3 atoms, 7×7×7 k-mesh, bands at 3 k-points): 15 s on 16 vCPUs (AMD EPYC).", "Our DFT code, r²SCAN single point with band energies (3 atoms, 7×7×7 k-mesh, bands at 4 k-points): 6 s on 4 vCPUs (Intel Xeon).", "Our DFT code, r²SCAN DFPT Γ-point phonons, permittivity and Born charges with their ground state (3 atoms, 432 k-points, 1,024-point k-mesh for the density and further k-points of its own for the field's response): 24 s on 4 vCPUs (AMD EPYC).", "pydefect, finite-size charge corrections, 11 runs: 2 to 3 s each on 4 vCPUs, summing to 26 s.", "Its runs, timed or not, include those on the perfect crystal, and any on an element, but not those behind its hull of competing phases."]}}